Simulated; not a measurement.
{"formula": "Ag2PdF6", "space_group": "P4_2/mnm", "property": "spin–orbit splittings at the band edges", "method": {"name": "r²SCAN with spin–orbit coupling", "program": "our DFT code", "known_error": "In our tests on 11 semiconductors with no atom heavier than tellurium, r²SCAN's split-off energies were typically 5% under the measured ones (in Carrier and Wei, arXiv:cond-mat/0403409), while its gaps are usually too narrow, and its spin splittings have had only one test against measurement (Sakano et al., arXiv:1205.3005)."}, "notes": ["The bands, and so the gap, were made self-consistent with spin–orbit coupling, with no atom moved.", "The crystal has an inversion, which with time reversal keeps every level twofold, so no band's spins are split.", "Coordinates of k are in the reciprocal axes of the conventional cell.", "The remaining notes are on the crystal's structure and ground state.", "r²SCAN puts Cu's and Ag's filled d levels too high, so such a compound's gap is typically 1 to 2 eV too narrow, and can close."], "values": {"r²SCAN_gap_without_the_coupling_eV": 1.01, "r²SCAN_gap_with_the_coupling_eV": 0.98, "valence_top_at": "near k = (0.38, 0, 0)", "conduction_bottom_at": "A", "valence_spin_splitting_meV": 0, "valence_spin_splitting_coefficient_α_eV_Å": 0, "conduction_spin_splitting_meV": 0, "conduction_spin_splitting_coefficient_α_eV_Å": 0}, "structure": {"cell": {"a": 5.101, "c": 10.359}, "sites": [["Ag", "4e", 0, 0, 0.3374], ["Pd", "2a", 0, 0, 0], ["F", "4f", 0.2701, 0.2701, 0], ["F", "8j", 0.3173, 0.3173, 0.3606]], "relaxed_in": "r²SCAN", "starting_structure": "a calculated one from the Open Quantum Materials Database"}, "ground_state": {"method": "r²SCAN", "program": "our DFT code", "energy_above_hull_meV_per_atom": 0, "magnetic_order": "none"}, "notes_on_the_results": {"notes": ["Without the coupling, neither edge is a threefold level that lies clear of the other bands, so no split-off energy is given.", "The remaining notes are on the crystal's structure and ground state.", "An estimate puts this formula's other structure higher. It rests on a stored DFT result in ABINIT's r²SCAN, shifted by a fit to the scale of our DFT code's r²SCAN. Only the shift depends on a structure that a learned potential relaxed."]}, "run_times": {"this_property": ["Our DFT code, r²SCAN+SOC single point with band energies (18 atoms, 75 k-points, with a search for the band edges over many further k-points): 18 s on 16 vCPUs (AMD EPYC)."]}}